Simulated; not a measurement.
{"formula": "La2ZrS5", "space_group": "Pnma", "property": "infrared spectrum", "method": {"name": "r²SCAN, from the harmonic vibrations at Γ and the Born charges", "program": "dft", "known_error": "In our tests of r²SCAN on 200 measured infrared and Raman lines of 41 crystals, half of the frequencies were within 1.6% and nine in ten within 7%, soft ones worst, but no intensity was compared with a measurement."}, "notes": ["By symmetry, the optical modes are 14Ag + 10B1g + 14B2g + 10B3g, seen in Raman spectra alone; 13B1u + 9B2u + 13B3u, seen in infrared spectra alone; and 10Au, seen in neither.", "Only a few kinds of bond are examined in naming a mode's motion, so it may also stretch others.", "The lines are at their harmonic, transverse frequencies. Stability away from Γ wasn't calculated. Intensities are areas, averaged over directions and for a mole of the formula as it's written. A relative one has the largest as 100, and is null where symmetry forbids the line. Brackets give the direction of the field that is absorbed. Only the main shares of the kinetic energy are given.", "The remaining notes are on the crystal's structure and ground state.", "The gap in r²SCAN is typically 20 to 30% too narrow, by our tests."], "structure": {"cell": {"a": 11.599, "b": 8.224, "c": 7.445}, "sites": [["La", "8d", 0.1724, 0.0013, 0.0529], ["Zr", "4c", 0.0093, 0.25, 0.5729], ["S", "4c", 0.0046, 0.25, 0.9417], ["S", "4c", 0.19, 0.25, 0.3576], ["S", "4c", 0.2932, 0.25, 0.8368], ["S", "8d", 0.0762, 0.5339, 0.6739]], "relaxed_in": "r²SCAN", "starting_structure": "a measured one from the Crystallography Open Database"}, "values": {"infrared_active_lines": 35, "strongest_line_cm-1": 193, "its_intensity_km_per_mol": 726, "total_intensity_km_per_mol": 4784, "highest_polar_longitudinal_frequency_cm-1": 342, "lines": [{"frequency_cm-1": 50, "symmetry": "Ag", "relative_intensity": null, "raman_active": true, "kinetic_energy": "La 82%, S 17%"}, {"frequency_cm-1": 59, "symmetry": "B3g", "relative_intensity": null, "raman_active": true, "kinetic_energy": "La 67%, S 24%"}, {"frequency_cm-1": 70, "symmetry": "B1g", "relative_intensity": null, "raman_active": true, "kinetic_energy": "La 91%"}, {"frequency_cm-1": 74, "symmetry": "Au", "relative_intensity": null, "raman_active": false, "kinetic_energy": "La 46%, Zr 36%, S 18%"}, {"frequency_cm-1": 75, "symmetry": "B1u (∥ c)", "relative_intensity": 2, "raman_active": false, "kinetic_energy": "La 66%, Zr 17%, S 17%"}, {"frequency_cm-1": 77, "symmetry": "Au", "relative_intensity": null, "raman_active": false, "kinetic_energy": "La 84%"}, {"frequency_cm-1": 81, "symmetry": "B3u (∥ a)", "relative_intensity": 7, "raman_active": false, "kinetic_energy": "S 44%, Zr 37%, La 19%"}, {"frequency_cm-1": 82, "symmetry": "B3g", "relative_intensity": null, "raman_active": true, "kinetic_energy": "La 87%"}, {"frequency_cm-1": 82, "symmetry": "B2u (∥ b)", "relative_intensity": 0, "raman_active": false, "kinetic_energy": "La 96%"}, {"frequency_cm-1": 90, "symmetry": "Au", "relative_intensity": null, "raman_active": false, "kinetic_energy": "La 84%"}, {"frequency_cm-1": 94, "symmetry": "B2u (∥ b)", "relative_intensity": 0, "raman_active": false, "kinetic_energy": "Zr 47%, La 42%"}, {"frequency_cm-1": 95, "symmetry": "B1g", "relative_intensity": null, "raman_active": true, "kinetic_energy": "La 93%"}, {"frequency_cm-1": 105, "symmetry": "Au", "relative_intensity": null, "raman_active": false, "kinetic_energy": "La 67%, S 17%, Zr 16%"}, {"frequency_cm-1": 105, "symmetry": "B3g", "relative_intensity": null, "raman_active": true, "kinetic_energy": "La 88%"}, {"frequency_cm-1": 106, "symmetry": "B1g", "relative_intensity": null, "raman_active": true, "kinetic_energy": "La 99%"}, {"frequency_cm-1": 106, "symmetry": "B2g", "relative_intensity": null, "raman_active": true, "kinetic_energy": "La 45%, Zr 30%, S 26%"}, {"frequency_cm-1": 108, "symmetry": "B3u (∥ a)", "relative_intensity": 40, "raman_active": false, "kinetic_energy": "S 38%, La 35%, Zr 27%"}, {"frequency_cm-1": 111, "symmetry": "B1u (∥ c)", "relative_intensity": 13, "raman_active": false, "kinetic_energy": "La 50%, Zr 27%, S 23%"}, {"frequency_cm-1": 114, "symmetry": "B2g", "relative_intensity": null, "raman_active": true, "kinetic_energy": "La 61%, S 20%, Zr 19%"}, {"frequency_cm-1": 116, "symmetry": "B2u (∥ b)", "relative_intensity": 0, "raman_active": false, "kinetic_energy": "La 78%, S 15%"}, {"frequency_cm-1": 116, "symmetry": "Ag", "relative_intensity": null, "raman_active": true, "kinetic_energy": "La 93%"}, {"frequency_cm-1": 123, "symmetry": "Ag", "relative_intensity": null, "raman_active": true, "kinetic_energy": "La 71%, Zr 19%"}, {"frequency_cm-1": 124, "symmetry": "B1u (∥ c)", "relative_intensity": 1, "raman_active": false, "kinetic_energy": "Zr 43%, S 29%, La 28%"}, {"frequency_cm-1": 128, "symmetry": "Ag", "relative_intensity": null, "raman_active": true, "kinetic_energy": "Zr 84%, S 15%"}, {"frequency_cm-1": 132, "symmetry": "B2g", "relative_intensity": null, "raman_active": true, "kinetic_energy": "Zr 76%, S 15%"}, {"frequency_cm-1": 133, "symmetry": "Au", "relative_intensity": null, "raman_active": false, "kinetic_energy": "S 86%"}, {"frequency_cm-1": 135, "symmetry": "B3u (∥ a)", "relative_intensity": 2, "raman_active": false, "kinetic_energy": "La 69%, S 18%"}, {"frequency_cm-1": 139, "symmetry": "B2g", "relative_intensity": null, "raman_active": true, "kinetic_energy": "La 91%"}, {"frequency_cm-1": 142, "symmetry": "B1g", "relative_intensity": null, "raman_active": true, "kinetic_energy": "Zr 70%, S 28%"}, {"frequency_cm-1": 145, "symmetry": "B1u (∥ c)", "relative_intensity": 12, "raman_active": false, "kinetic_energy": "La 85%"}, {"frequency_cm-1": 152, "symmetry": "B1g", "relative_intensity": null, "raman_active": true, "kinetic_energy": "S 90%"}, {"frequency_cm-1": 152, "symmetry": "Ag", "relative_intensity": null, "raman_active": true, "kinetic_energy": "Zr 56%, La 27%, S 17%"}, {"frequency_cm-1": 156, "symmetry": "B3g", "relative_intensity": null, "raman_active": true, "kinetic_energy": "S 60%, Zr 38%"}, {"frequency_cm-1": 159, "symmetry": "Ag", "relative_intensity": null, "raman_active": true, "kinetic_energy": "S 85%"}, {"frequency_cm-1": 160, "symmetry": "B3g", "relative_intensity": null, "raman_active": true, "kinetic_energy": "S 51%, La 39%"}, {"frequency_cm-1": 163, "symmetry": "B2u (∥ b)", "relative_intensity": 5, "raman_active": false, "kinetic_energy": "S 89%"}, {"frequency_cm-1": 167, "symmetry": "B2g", "relative_intensity": null, "raman_active": true, "kinetic_energy": "S 58%, La 30%"}, {"frequency_cm-1": 168, "symmetry": "B3u (∥ a)", "relative_intensity": 0, "raman_active": false, "kinetic_energy": "La 77%"}, {"frequency_cm-1": 172, "symmetry": "B2g", "relative_intensity": null, "raman_active": true, "kinetic_energy": "S 50%, La 39%"}, {"frequency_cm-1": 184, "symmetry": "B1u (∥ c)", "relative_intensity": 27, "raman_active": false, "kinetic_energy": "S 77%, Zr 22%"}, {"frequency_cm-1": 191, "symmetry": "B3u (∥ a)", "relative_intensity": 5, "raman_active": false, "kinetic_energy": "S 40%, Zr 31%, La 30%"}, {"frequency_cm-1": 193, "symmetry": "B2u (∥ b)", "relative_intensity": 100, "raman_active": false, "kinetic_energy": "S 87%"}, {"frequency_cm-1": 196, "symmetry": "Ag", "relative_intensity": null, "raman_active": true, "kinetic_energy": "S 98%", "motion": "stretches Zr–S"}, {"frequency_cm-1": 199, "symmetry": "B1u (∥ c)", "relative_intensity": 40, "raman_active": false, "kinetic_energy": "S 93%"}, {"frequency_cm-1": 200, "symmetry": "B2g", "relative_intensity": null, "raman_active": true, "kinetic_energy": "S 88%", "motion": "stretches Zr–S"}, {"frequency_cm-1": 203, "symmetry": "Au", "relative_intensity": null, "raman_active": false, "kinetic_energy": "S 96%"}, {"frequency_cm-1": 205, "symmetry": "B3g", "relative_intensity": null, "raman_active": true, "kinetic_energy": "S 94%"}, {"frequency_cm-1": 205, "symmetry": "B2u (∥ b)", "relative_intensity": 58, "raman_active": false, "kinetic_energy": "S 92%"}, {"frequency_cm-1": 208, "symmetry": "Au", "relative_intensity": null, "raman_active": false, "kinetic_energy": "S 97%"}, {"frequency_cm-1": 208, "symmetry": "B1g", "relative_intensity": null, "raman_active": true, "kinetic_energy": "S 100%"}, {"frequency_cm-1": 210, "symmetry": "B2g", "relative_intensity": null, "raman_active": true, "kinetic_energy": "S 85%"}, {"frequency_cm-1": 211, "symmetry": "B3g", "relative_intensity": null, "raman_active": true, "kinetic_energy": "S 86%"}, {"frequency_cm-1": 214, "symmetry": "B3u (∥ a)", "relative_intensity": 14, "raman_active": false, "kinetic_energy": "S 85%", "motion": "stretches Zr–S"}, {"frequency_cm-1": 215, "symmetry": "Ag", "relative_intensity": null, "raman_active": true, "kinetic_energy": "S 95%"}, {"frequency_cm-1": 216, "symmetry": "B1u (∥ c)", "relative_intensity": 3, "raman_active": false, "kinetic_energy": "S 91%", "motion": "stretches Zr–S"}, {"frequency_cm-1": 221, "symmetry": "B3u (∥ a)", "relative_intensity": 68, "raman_active": false, "kinetic_energy": "S 87%"}, {"frequency_cm-1": 222, "symmetry": "Ag", "relative_intensity": null, "raman_active": true, "kinetic_energy": "S 95%"}, {"frequency_cm-1": 224, "symmetry": "B3u (∥ a)", "relative_intensity": 29, "raman_active": false, "kinetic_energy": "S 88%"}, {"frequency_cm-1": 229, "symmetry": "B1g", "relative_intensity": null, "raman_active": true, "kinetic_energy": "S 95%"}, {"frequency_cm-1": 229, "symmetry": "B2u (∥ b)", "relative_intensity": 20, "raman_active": false, "kinetic_energy": "S 95%"}, {"frequency_cm-1": 233, "symmetry": "Ag", "relative_intensity": null, "raman_active": true, "kinetic_energy": "S 90%"}, {"frequency_cm-1": 234, "symmetry": "B1u (∥ c)", "relative_intensity": 23, "raman_active": false, "kinetic_energy": "S 92%"}, {"frequency_cm-1": 247, "symmetry": "B3u (∥ a)", "relative_intensity": 2, "raman_active": false, "kinetic_energy": "S 98%", "motion": "stretches Zr–S"}, {"frequency_cm-1": 249, "symmetry": "B1u (∥ c)", "relative_intensity": 17, "raman_active": false, "kinetic_energy": "S 82%, Zr 17%", "motion": "stretches Zr–S"}, {"frequency_cm-1": 250, "symmetry": "B2g", "relative_intensity": null, "raman_active": true, "kinetic_energy": "S 82%", "motion": "stretches Zr–S"}, {"frequency_cm-1": 251, "symmetry": "B1u (∥ c)", "relative_intensity": 33, "raman_active": false, "kinetic_energy": "S 87%", "motion": "stretches Zr–S"}, {"frequency_cm-1": 252, "symmetry": "Ag", "relative_intensity": null, "raman_active": true, "kinetic_energy": "S 84%, Zr 16%", "motion": "stretches Zr–S"}, {"frequency_cm-1": 253, "symmetry": "B3g", "relative_intensity": null, "raman_active": true, "kinetic_energy": "S 95%"}, {"frequency_cm-1": 257, "symmetry": "B1g", "relative_intensity": null, "raman_active": true, "kinetic_energy": "S 100%"}, {"frequency_cm-1": 258, "symmetry": "B2g", "relative_intensity": null, "raman_active": true, "kinetic_energy": "S 93%"}, {"frequency_cm-1": 259, "symmetry": "Au", "relative_intensity": null, "raman_active": false, "kinetic_energy": "S 84%", "motion": "stretches Zr–S"}, {"frequency_cm-1": 262, "symmetry": "B2u (∥ b)", "relative_intensity": 75, "raman_active": false, "kinetic_energy": "S 86%"}, {"frequency_cm-1": 265, "symmetry": "Au", "relative_intensity": null, "raman_active": false, "kinetic_energy": "S 99%"}, {"frequency_cm-1": 267, "symmetry": "B3u (∥ a)", "relative_intensity": 45, "raman_active": false, "kinetic_energy": "S 85%", "motion": "stretches Zr–S"}, {"frequency_cm-1": 277, "symmetry": "B2g", "relative_intensity": null, "raman_active": true, "kinetic_energy": "S 89%"}, {"frequency_cm-1": 280, "symmetry": "Ag", "relative_intensity": null, "raman_active": true, "kinetic_energy": "S 97%"}, {"frequency_cm-1": 280, "symmetry": "B3u (∥ a)", "relative_intensity": 0, "raman_active": false, "kinetic_energy": "S 76%, Zr 23%", "motion": "stretches Zr–S"}, {"frequency_cm-1": 287, "symmetry": "B2g", "relative_intensity": null, "raman_active": true, "kinetic_energy": "S 97%", "motion": "stretches Zr–S"}, {"frequency_cm-1": 287, "symmetry": "B1u (∥ c)", "relative_intensity": 4, "raman_active": false, "kinetic_energy": "S 95%"}, {"frequency_cm-1": 293, "symmetry": "B2u (∥ b)", "relative_intensity": 7, "raman_active": false, "kinetic_energy": "S 91%", "motion": "stretches Zr–S"}, {"frequency_cm-1": 293, "symmetry": "Au", "relative_intensity": null, "raman_active": false, "kinetic_energy": "S 92%", "motion": "stretches Zr–S"}, {"frequency_cm-1": 294, "symmetry": "B3g", "relative_intensity": null, "raman_active": true, "kinetic_energy": "S 75%, Zr 25%", "motion": "stretches Zr–S"}, {"frequency_cm-1": 298, "symmetry": "B1g", "relative_intensity": null, "raman_active": true, "kinetic_energy": "S 80%, Zr 20%", "motion": "stretches Zr–S"}, {"frequency_cm-1": 303, "symmetry": "B2g", "relative_intensity": null, "raman_active": true, "kinetic_energy": "S 93%", "motion": "stretches Zr–S"}, {"frequency_cm-1": 309, "symmetry": "Ag", "relative_intensity": null, "raman_active": true, "kinetic_energy": "S 92%", "motion": "stretches Zr–S"}, {"frequency_cm-1": 311, "symmetry": "B3g", "relative_intensity": null, "raman_active": true, "kinetic_energy": "S 98%"}, {"frequency_cm-1": 316, "symmetry": "B1g", "relative_intensity": null, "raman_active": true, "kinetic_energy": "S 92%"}, {"frequency_cm-1": 320, "symmetry": "B3u (∥ a)", "relative_intensity": 0, "raman_active": false, "kinetic_energy": "S 97%", "motion": "stretches Zr–S"}, {"frequency_cm-1": 323, "symmetry": "B2g", "relative_intensity": null, "raman_active": true, "kinetic_energy": "S 97%", "motion": "stretches Zr–S"}, {"frequency_cm-1": 325, "symmetry": "Ag", "relative_intensity": null, "raman_active": true, "kinetic_energy": "S 99%", "motion": "stretches Zr–S"}, {"frequency_cm-1": 326, "symmetry": "B3u (∥ a)", "relative_intensity": 0, "raman_active": false, "kinetic_energy": "S 99%"}, {"frequency_cm-1": 329, "symmetry": "B1u (∥ c)", "relative_intensity": 0, "raman_active": false, "kinetic_energy": "S 82%, Zr 16%", "motion": "stretches Zr–S"}, {"frequency_cm-1": 331, "symmetry": "B1u (∥ c)", "relative_intensity": 4, "raman_active": false, "kinetic_energy": "S 93%", "motion": "stretches Zr–S"}]}, "ground_state": {"method": "r²SCAN", "program": "dft", "energy_above_hull_meV_per_atom": 0, "magnetic_order": "none"}, "notes_on_the_results": {"notes": ["The Born charges, as means over directions and each element's atoms, are 4.25 for La, 4.74 for Zr and −2.65 for S. A line's dipole needn't follow from the mean Born charges, since their principal values run from 3.54 to 5.98 for Zr and from −3.06 to −2.08 for S."]}, "run_times": {"this_property": ["r²SCAN DFPT Γ-point phonons, permittivity and Born charges with their ground state (32 atoms, 36 k-points, further k-points of its own for the field's response): 6.4 min on 16 vCPUs (Intel Xeon)."]}}